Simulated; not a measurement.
{"formula": "CaIrGaSn", "space_group": "Cmc2_1", "property": "optical response and colour of a metal", "method": {"name": "r²SCAN", "program": "dft", "known_error": "In our tests on 21 metals, its reflectance near 633 nm missed the measured one by 4 percentage points in the median, but by 19 to 28 in copper, TiN and AuAl₂, and in an earlier test by 38 in VN."}, "notes": ["The spectrum is that of independent particles, without local fields or spin–orbit coupling. The free electrons' damping isn't calculated, but taken as 0.1 eV. The transitions between bands are smeared by 0.1 eV, and their lifetimes, which would smooth peaks and dips, are left out.", "A reflectance is a flat surface's at normal incidence, and the colour is that of its mirror reflection in daylight. They and ε are means over polarisations. The film is free-standing and has that mean ε, and the sunlight is AM1.5G. The sphere is far smaller than the wavelength, and a value for a range is a mean over photon energy.", "The lowest plasmon is taken as the first energy at which ε₁ rises through zero with an ε₂ under 2, or under 5 if that zero is sharp. The strongest peak of energy loss can lie far higher. Over 8 eV ε₁ often grazes zero, so the plasmon can be many eV wide, and another zero could have counted. Its energy hasn't been tested against measurement."], "structure": {"cell": {"a": 4.271, "b": 10.607, "c": 7.288}, "sites": [["Ca", "4a", 0, 0.0697, 0], ["Ir", "4a", 0, 0.2114, 0.4776], ["Ga", "4a", 0, 0.3381, 0.7846], ["Sn", "4a", 0, 0.3621, 0.1822]], "relaxed_in": "r²SCAN", "starting_structure": "a calculated one from the Open Quantum Materials Database"}, "values": {"unscreened_plasma_energy_of_free_electrons_eV": 4.49, "least_unscreened_plasma_energy_over_polarisations_eV": 3.32, "polarisation_of_plasmon_and_onset": "along a", "lowest_plasmon_eV": 14.21, "interband_onset_eV": null, "reflectance_percent": {"450 nm": 42, "550 nm": 44, "633 nm": 56, "650 nm": 58}, "permittivity_at_633_nm": {"ε1": -2.8, "ε2": 13}, "interband_ε2": {"0.5 eV": 48, "0.75 eV": 33, "1 eV": 24, "1.25 eV": 21, "1.5 eV": 22, "2 eV": 12, "3 eV": 10, "5 eV": 6.9}, "plasmonic_quality_−ε1/ε2_at_633_nm": 0.22, "colour_CIELAB": {"L*": 74, "a*": 6, "b*": 5, "C*": 8}, "sunlight_absorbed_by_an_opaque_piece_percent": 44, "daylight_through_a_10_nm_film_percent": 36, "width_of_hyperbolic_range_eV": 0.0, "absorption_of_a_small_sphere_in_water_um2_per_um3": {"400 to 700 nm": 20, "700 to 1350 nm": 5.9}, "mean_interband_ε2_from_800_to_2500_nm": 28}, "ground_state": {"method": "r²SCAN", "program": "dft", "energy_above_hull_meV_per_atom": 13, "magnetic_order": "none"}, "notes_on_the_results": {"notes": ["The free electrons' plasma energy is 4.49 eV (5.2 along a, 3.3 along b and 4.7 along c). The plasmon is given for light polarised along a, where the crystal conducts best. That polarisation's ε₁ first rises through zero at 2.29 eV, but with an ε₂ of 9.2 that is too damped to count as a plasmon. The lowest zero that is sharp, or has little loss, is the plasmon at 14.21 eV.", "For light polarised along a, the ε₂ of the transitions between bands is already over 1 at 0.3 eV, the lowest energy that is looked at, so no onset is given. A clear window, in which it stays under 1 just above the plasmon, is looked for only where the plasmon lies under 5 eV.", "At 633 nm, by axis, ε is −7.2 + 8.0i along a, 4.0 + 18i along b and −5.2 + 12i along c. Depending on the polarisation, it reflects 63% along a, 49% along b and 56% along c, a contrast of 14 points.", "The absorption of a small sphere of it in water has no strong, clear peak between 0.5 and 5 eV, but rises to 63 μm² per μm³ by 5 eV. The sphere's plasmon needs ε₁ near −3.5 and a small ε₂.", "From 3.44 eV to 6.27 eV, ε₁ is negative for one polarisation and positive for another, and that is the widest of several such stretches. But to count as hyperbolic it has to be larger in size than ε₂ in both, and no such range is 0.05 eV wide. Within that stretch it comes nearest at 4.24 eV, where ε is 2.1 + 7.2i along a, −0.83 + 7.0i along b and −2.8 + 9.9i along c."]}, "run_times": {"this_property": ["r²SCAN single point with independent-particle optics (8 atoms, 400 k-points, 200-point k-mesh for the optics, 124 bands, k·p interpolation between the k-points): 2.2 min on 4 vCPUs (AMD EPYC)."]}}